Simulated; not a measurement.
{"material": "amorphous SiO₂/largely crystalline HfO₂ with an oxide layer of 75% Sc and 25% Sm", "family": "dipole layers between amorphous silica and largely crystalline hafnia", "design": {"dopant": "Sm", "codopant": "Sc", "share": 75}, "added_cations_1e14_per_cm2": {"Sc": 5.44, "Sm": 1.81}, "method": "Learned potentials made this structure. NEP89 quenched the two films, and PET-MAD relaxed them, and then, with every mass set to 25 u, melted the middle of the stack at 5000 K, held it at 3200 K for 4.5 ps, cooled it to 1400 K in 9 ps and then to 100 K, and relaxed it. r²SCAN in our DFT code at 500 eV (PAW, Γ point, dipole correction) then relaxed it for up to 12 steps, towards 0.12 eV/Å. Atoms tagged 0 stayed where the potentials put them, and those tagged 2 moved as one body. The undoped stacks' and crystalline oxides' values were calculated beforehand in our DFT code, with the same PAW files. A threshold shift is the vacuum step of a blank, which is the same stack with a layer of HfO₂, less this stack's. The learned potential is poor for open 4f shells, so it melted Y in place of Sm, and only the DFT relaxation tells the two apart. There Sm is trivalent, with its 4f electrons held in the core, so their levels are left out of the gap.", "check_against_measurements": "This method missed its check: for six elements, differences between mean shifts were 0.32 V off, where 0.25 was allowed and predicting no change gives 0.44. That supports a large change's direction, and not its size. The other quantities are unchecked. Measured with Sc alone, in other stacks: −0.05 V for a whole film of its oxide, with fixed charge taken out (Adachi et al., ECS Transactions 11(4), 157, 2007). No measured shift was compared for Sm.", "limits": "There is no silicon channel, gate metal or fixed charge, and the layer was put at the interface by hand. The potentials have no explicit long-range electrostatics. PET-MAD's energies favour large dipoles more than r²SCAN's do, so it probably exaggerates differences between layers. The slab's free faces can set its gap. The melt's height is fixed by an assumed volume for each oxide, which the added thickness mostly repeats.", "note": "This is one small glass. Its step scatters from glass to glass by 0.6 to 1.2 V, depending on the layer, so only the mean of many is a prediction. A state's shares are as our DFT code divides it among the atoms, and another division would give other shares.", "caution": "Some of these results are doubtful; see the notes after them.", "zero_of_the_shifts": "The blank only adds HfO₂ to HfO₂, which should shift nothing, yet its vacuum step lies 0.26 ± 0.05 V from that of the stack with no layer, for an unknown cause. So the zero of these shifts is unsure by about that much, and those from the blank were mostly more negative than the measured ones. This layer's mean shift is negative from the blank and positive from the stack with no layer, so the calculation doesn't show which way it moves a threshold.", "threshold_shift_of_all_cells_V": {"mean": -0.193, "standard_error": 0.064, "cells": 128, "mean_from_the_stack_with_no_layer": 0.072}, "r2SCAN": {"vacuum_step_hafnia_less_silica_eV": -2.291, "slab_gap_eV": 3.7, "highest_filled_state_shares": {"Si": 0.03, "O": 0.95, "Hf": 0.01, "Sc": 0.01, "Sm": 0.0}, "lowest_empty_state_shares": {"Si": 0.0, "O": 0.4, "Hf": 0.59, "Sc": 0.0, "Sm": 0.0}, "threshold_shift_V": 0.598, "largest_force_left_eV_per_angstrom": 0.114, "dopants": {"Sc": {"effective_coordination_number": 4.78, "oxygen_bond_angstrom": 2.078, "share_of_its_oxygens_on_Si": 0.74, "share_of_its_oxygens_on_Hf": 0.26}, "Sm": {"effective_coordination_number": 5.44, "oxygen_bond_angstrom": 2.352, "share_of_its_oxygens_on_Si": 0.4, "share_of_its_oxygens_on_Hf": 0.6}}, "Si_O_Si_bridges": 39, "oxygens_on_one_Si": 19, "O_O_bonds": 0}, "structure_from_the_learned_potentials": {"cell_angstrom": [10.5, 10.5, 29.0], "elements": "Si O O O O O Si O O O O O Si Si O Si O O O Si O O O Si O Si Si Si O O Si Si O Si Si Si O O O Si Si O Si O O Si O O O O O Si O Si O O O O Si O Si O Si O O O O O O O O O O O O O O O Hf Hf O O O O O Hf Hf Hf Hf O O O O O O O Hf O Hf Hf O Hf O Hf Hf O O O O O Hf O O O O O O Hf O O O Hf O O Hf Hf O Hf O O Hf O Hf Hf O Hf O O O O O O Hf Hf O O O Sc O Sc Sm O O O Sc O Sc Sc Sc O Sm O O O", "tags": "11011111001111111000010010000111011000100000100000101010101000101110011111122212122121211121221121222221222111211212211212111112221221221112221111111111111111111111", "positions_angstrom": [[3.555, 9.509, 14.429], [2.886, 5.846, 12.968], [5.498, 1.942, 7.821], [8.62, 6.073, 12.037], [1.07, 3.672, 12.727], [3.552, 7.404, 10.422], [2.44, 6.646, 9.502], [0.932, 1.726, 19.348], [8.62, 5.064, 6.721], [3.021, 6.167, 8.027], [1.283, 0.05, 11.086], [7.293, 4.002, 11.283], [6.494, 9.187, 10.947], [4.852, 0.931, 12.58], [3.648, 1.32, 9.837], [0.76, 8.778, 14.22], [9.879, 4.232, 10.743], [2.45, 4.68, 5.818], [6.457, 4.384, 8.05], [3.416, 8.642, 6.282], [3.221, 0.674, 7.461], [8.183, 5.743, 9.352], [1.993, 8.897, 7.078], [6.089, 3.212, 6.998], [1.385, 4.978, 15.088], [8.752, 9.887, 7.343], [2.376, 6.126, 6.512], [6.188, 8.374, 7.833], [5.011, 3.895, 5.995], [5.534, 10.377, 11.526], [0.144, 2.973, 11.399], [2.391, 1.161, 10.901], [9.232, 0.253, 6.044], [8.48, 5.029, 10.802], [2.446, 6.085, 14.486], [0.744, 7.982, 7.604], [3.233, 3.182, 7.814], [9.786, 8.64, 7.516], [1.126, 7.577, 9.138], [7.53, 5.58, 7.837], [8.826, 3.444, 6.622], [0.48, 1.343, 7.661], [0.002, 1.269, 6.101], [3.533, 9.895, 5.252], [2.024, 5.318, 10.286], [3.462, 3.5, 6.214], [7.404, 2.807, 6.151], [4.726, 8.61, 7.215], [8.807, 0.345, 8.662], [3.287, 2.171, 5.307], [6.71, 5.331, 16.302], [3.953, 1.818, 8.362], [6.973, 3.514, 18.901], [2.821, 0.724, 5.854], [9.996, 1.752, 10.285], [9.991, 2.781, 5.694], [4.611, 0.204, 14.031], [9.069, 2.975, 8.164], [6.017, 3.878, 12.279], [6.768, 6.92, 7.415], [9.789, 1.638, 8.721], [0.836, 6.633, 6.674], [9.294, 1.768, 14.064], [7.237, 9.408, 7.169], [3.31, 1.346, 12.234], [8.093, 9.457, 11.234], [9.494, 5.882, 16.014], [3.229, 7.18, 5.601], [1.272, 0.677, 5.34], [1.679, 2.644, 10.691], [5.73, 2.287, 12.551], [6.174, 8.773, 9.413], [1.435, 4.162, 18.92], [9.257, 5.44, 19.997], [9.001, 1.884, 20.152], [10.115, 5.44, 23.699], [2.058, 5.446, 23.738], [7.626, 3.698, 21.93], [1.629, 2.975, 14.577], [0.91, 0.19, 23.319], [8.909, 8.986, 20.12], [10.152, 3.689, 21.742], [2.059, 8.939, 23.739], [2.011, 9.824, 13.987], [4.86, 5.452, 23.68], [10.13, 0.203, 19.572], [3.49, 8.944, 22.204], [10.149, 3.472, 19.647], [0.639, 4.963, 17.072], [0.227, 1.608, 14.819], [4.861, 1.951, 23.682], [0.918, 6.726, 18.025], [10.152, 7.192, 21.742], [4.901, 7.196, 21.722], [6.195, 0.512, 18.425], [4.026, 7.502, 17.826], [8.743, 5.447, 22.226], [3.766, 5.898, 15.453], [8.742, 1.948, 22.226], [0.91, 7.192, 23.321], [7.628, 7.199, 21.931], [6.151, 0.2, 23.314], [4.86, 8.949, 23.678], [2.577, 8.908, 17.987], [0.912, 3.691, 23.321], [2.372, 0.192, 21.921], [4.9, 3.695, 21.726], [6.012, 8.844, 19.756], [1.676, 3.067, 16.65], [3.816, 5.447, 20.137], [6.152, 3.698, 23.313], [10.266, 8.723, 12.928], [3.47, 8.92, 19.935], [7.3, 5.449, 23.743], [3.962, 2.075, 20.014], [2.374, 3.695, 21.924], [10.115, 8.948, 23.698], [7.444, 9.457, 18.445], [3.142, 0.339, 18.188], [2.062, 1.941, 23.738], [3.549, 2.992, 14.445], [6.152, 7.199, 23.311], [4.248, 3.54, 17.806], [6.993, 8.658, 16.658], [4.829, 7.163, 19.642], [5.211, 3.934, 19.552], [1.583, 7.422, 14.611], [3.492, 1.944, 22.207], [7.303, 1.951, 23.748], [7.624, 0.201, 21.932], [2.532, 2.471, 18.338], [7.3, 8.951, 23.744], [3.49, 5.447, 22.206], [4.723, 0.141, 19.586], [2.372, 7.194, 21.919], [8.742, 8.95, 22.225], [0.858, 9.068, 19.091], [9.548, 3.987, 17.795], [9.066, 10.483, 17.97], [4.899, 0.198, 21.725], [10.12, 1.941, 23.695], [10.15, 0.188, 21.739], [10.109, 7.323, 19.495], [8.843, 7.792, 16.105], [7.78, 7.249, 14.487], [8.632, 7.388, 18.135], [8.535, 3.103, 14.595], [4.457, 6.9, 12.04], [8.671, 0.338, 13.677], [7.774, 5.118, 18.122], [5.235, 7.548, 15.879], [4.783, 4.71, 11.601], [6.288, 7.844, 11.87], [3.535, 9.196, 16.037], [8.31, 7.855, 12.644], [6.172, 5.856, 19.126], [8.004, 5.029, 14.709], [9.772, 0.048, 11.823], [2.757, 4.257, 11.645], [4.259, 8.142, 13.834], [4.922, 4.022, 15.673], [9.773, 2.067, 12.479], [10.346, 8.947, 15.561], [6.224, 4.563, 13.757]]}, "structure_after_r2SCAN": {"cell_angstrom": [10.5, 10.5, 29.0], "elements": "Si O O O O O Si O O O O O Si Si O Si O O O Si O O O Si O Si Si Si O O Si Si O Si Si Si O O O Si Si O Si O O Si O O O O O Si O Si O O O O Si O Si O Si O O O O O O O O O O O O O O O Hf Hf O O O O O Hf Hf Hf Hf O O O O O O O Hf O Hf Hf O Hf O Hf Hf O O O O O Hf O O O O O O Hf O O O Hf O O Hf Hf O Hf O O Hf O Hf Hf O Hf O O O O O O Hf Hf O O O Sc O Sc Sm O O O Sc O Sc Sc Sc O Sm O O O", "tags": "11011111001111111000010010000111011000100000100000101010101000101110011111122212122121211121221121222221222111211212211212111112221221221112221111111111111111111111", "positions_angstrom": [[3.677, 9.592, 14.363], [3.041, 5.89, 12.946], [5.498, 1.942, 7.821], [8.702, 6.062, 12.05], [1.152, 3.738, 12.703], [3.597, 7.433, 10.382], [2.462, 6.659, 9.498], [1.241, 1.987, 19.425], [8.62, 5.064, 6.721], [3.021, 6.167, 8.027], [1.338, 0.111, 11.155], [7.406, 4.004, 11.221], [6.571, 9.234, 10.919], [4.962, 1.001, 12.538], [3.688, 1.301, 9.833], [0.898, 8.868, 14.148], [9.984, 4.289, 10.682], [2.45, 4.68, 5.818], [6.457, 4.384, 8.05], [3.416, 8.642, 6.282], [3.221, 0.674, 7.461], [8.212, 5.774, 9.339], [1.993, 8.897, 7.078], [6.089, 3.212, 6.998], [1.504, 5.087, 15.041], [8.752, 9.887, 7.343], [2.376, 6.126, 6.512], [6.188, 8.374, 7.833], [5.011, 3.895, 5.995], [5.618, 10.434, 11.485], [0.226, 3.031, 11.368], [2.456, 1.196, 10.918], [9.232, 0.253, 6.044], [8.572, 5.056, 10.767], [2.594, 6.177, 14.452], [0.744, 7.982, 7.604], [3.233, 3.182, 7.814], [9.786, 8.64, 7.516], [1.13, 7.57, 9.141], [7.53, 5.58, 7.837], [8.826, 3.444, 6.622], [0.48, 1.343, 7.661], [0.002, 1.269, 6.101], [3.533, 9.895, 5.252], [2.098, 5.336, 10.316], [3.462, 3.5, 6.214], [7.404, 2.807, 6.151], [4.726, 8.61, 7.215], [8.807, 0.345, 8.662], [3.287, 2.171, 5.307], [6.886, 5.508, 16.224], [3.953, 1.818, 8.362], [7.174, 3.754, 18.861], [2.821, 0.724, 5.854], [10.054, 1.785, 10.274], [9.991, 2.781, 5.694], [4.753, 0.278, 13.994], [9.069, 2.975, 8.164], [6.137, 3.939, 12.221], [6.768, 6.92, 7.415], [9.789, 1.638, 8.721], [0.836, 6.633, 6.674], [9.404, 1.873, 14.058], [7.237, 9.408, 7.169], [3.42, 1.421, 12.215], [8.166, 9.52, 11.203], [9.623, 6.0, 16.012], [3.229, 7.18, 5.601], [1.272, 0.677, 5.34], [1.753, 2.675, 10.685], [5.848, 2.353, 12.522], [6.204, 8.776, 9.414], [1.711, 4.412, 18.864], [9.537, 5.716, 20.002], [9.29, 2.17, 20.145], [10.427, 5.743, 23.691], [2.37, 5.748, 23.73], [7.938, 4.0, 21.922], [1.735, 3.085, 14.558], [1.222, 0.493, 23.311], [9.194, 9.281, 20.095], [10.464, 3.992, 21.733], [2.371, 9.242, 23.73], [2.147, 9.903, 13.887], [5.171, 5.754, 23.672], [10.41, 0.474, 19.554], [3.802, 9.247, 22.196], [10.46, 3.746, 19.666], [0.84, 5.152, 17.037], [0.36, 1.688, 14.766], [5.173, 2.254, 23.674], [1.079, 6.907, 17.975], [10.464, 7.494, 21.734], [5.212, 7.499, 21.713], [6.438, 0.782, 18.331], [4.305, 7.773, 17.829], [9.055, 5.75, 22.218], [3.886, 5.992, 15.45], [9.054, 2.25, 22.218], [1.222, 7.495, 23.312], [7.94, 7.502, 21.922], [6.462, 0.502, 23.305], [5.171, 9.252, 23.67], [2.871, 9.185, 17.967], [1.223, 3.994, 23.312], [2.684, 0.494, 21.912], [5.211, 3.998, 21.717], [6.33, 9.152, 19.725], [1.874, 3.188, 16.635], [4.104, 5.77, 20.133], [6.464, 4.001, 23.305], [10.352, 8.795, 12.9], [3.777, 9.217, 19.93], [7.611, 5.752, 23.735], [4.243, 2.353, 20.011], [2.686, 3.998, 21.915], [10.427, 9.251, 23.69], [7.728, 9.752, 18.36], [3.452, 0.609, 18.147], [2.373, 2.244, 23.73], [3.639, 3.114, 14.31], [6.464, 7.502, 23.302], [4.456, 3.8, 17.825], [7.26, 8.901, 16.604], [5.154, 7.464, 19.623], [5.44, 4.23, 19.54], [1.708, 7.505, 14.523], [3.803, 2.247, 22.198], [7.614, 2.254, 23.74], [7.936, 0.504, 21.924], [2.78, 2.7, 18.325], [7.611, 9.253, 23.736], [3.802, 5.749, 22.198], [5.025, 0.428, 19.562], [2.683, 7.497, 21.911], [9.054, 9.253, 22.216], [1.129, 9.322, 19.021], [9.787, 4.188, 17.833], [9.331, 10.821, 17.96], [5.21, 0.5, 21.717], [10.431, 2.244, 23.686], [10.462, 0.491, 21.731], [10.345, 7.583, 19.442], [9.028, 7.939, 16.035], [7.936, 7.376, 14.438], [8.876, 7.657, 18.095], [8.682, 3.228, 14.605], [4.549, 6.947, 11.971], [8.763, 0.446, 13.683], [7.998, 5.309, 18.026], [5.49, 7.648, 15.805], [4.902, 4.758, 11.543], [6.391, 7.894, 11.855], [3.639, 9.351, 15.98], [8.43, 7.899, 12.558], [6.453, 6.134, 19.058], [8.175, 5.172, 14.606], [9.816, 0.158, 11.822], [2.871, 4.277, 11.65], [4.367, 8.219, 13.78], [5.114, 4.038, 15.623], [9.821, 2.179, 12.461], [10.531, 9.079, 15.512], [6.389, 4.662, 13.673]]}, "notes_on_the_results": {"known_limit": "Where our DFT code holds a lanthanide's 4f shell in the core, it uses pslibrary's PAW files with an added f projector. That projector was set by agreement with VASP, so a repeat in VASP isn't wholly independent. "}, "run_times": ["melt and quench of 2 cells with the learned potential PET-MAD, 64 runs (164 atoms): 2,531 to 5,647 s each on 4 vCPUs (AMD EPYC, Intel Xeon).", "r²SCAN relaxation in our DFT code, 128 runs (164 atoms): 131 to 772 s each on 16 vCPUs (AMD EPYC, Intel Xeon).", "HSE06 single point in our DFT code, 4 runs (164 atoms): 539 to 1,003 s each on 16 vCPUs (AMD EPYC, Intel Xeon)."]}